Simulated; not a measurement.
{"formula": "PtAuZn", "space_group": "P2/m", "property": "relaxed structure and formation energy", "method": {"name": "r²SCAN", "program": "our DFT code", "known_error": "On alloys and other crystals with few anions or none in our tests, it missed measured formation enthalpies by 0.05 eV per atom and volumes by 1.5% on average. Its competing phases and elements may have used any of our builds. Put on one zero, their energies agreed within 0.13 meV per atom in nine of ten, but about one magnetic run in fifty ended in another state."}, "notes": ["A learned potential took the relaxation's first steps, and DFT finished it. No distortion of lower symmetry was looked for, except any that an order of spins or orbitals brings, so the crystal may be unstable against one.", "The values with spin–orbit coupling rest on a further run, with no atom moved. All the others leave it out. In our tests on six compounds, our DFT code and VASP differed by 0.01 eV per atom on average in the coupling's effect on the formation energy.", "The hull is built from a list of measured and predicted phases of these elements, in the same method. Most of those were relaxed by a learned potential and then loosely by DFT, which in a few left the potential's cell as it was.", "In our tests the cohesive energies of 22 transition metals missed by 0.4 eV per atom on average, and a compound carries its elements' errors in proportion.", "The states at the Fermi level are averaged over about 0.1 eV.", "A label such as Au1 counts that element's sites, in the structure's order.", "The formation energy is relative to fcc Pt, fcc Au and hcp Zn.", "Our list of phases has no other structure of this formula, so none was compared."], "structure": {"cell": {"a": 4.66, "b": 2.915, "c": 6.814, "beta": 93.82}, "sites": [["Pt", "2m", 0.2944, 0, 0.6496], ["Au", "1a", 0, 0, 0], ["Au", "1e", 0.5, 0.5, 0], ["Zn", "2n", 0.1987, 0.5, 0.3374]], "relaxed_in": "r²SCAN", "before_relaxation": {"source": "a calculated one from the Alexandria database", "space_group": "P2/m", "cell": {"a": 4.735, "b": 2.933, "c": 6.887, "beta": 93.29}, "sites": [["Pt", "2m", 0.2999, 0, 0.6518], ["Au", "1a", 0, 0, 0], ["Au", "1e", 0.5, 0.5, 0], ["Zn", "2n", 0.1941, 0.5, 0.3388]]}}, "values": {"formation_energy_eV_per_atom": -0.338, "energy_above_hull_meV_per_atom": 83, "cohesive_energy_eV_per_atom": 3.86, "band_gap_eV": 0.0, "states_at_fermi_level_per_eV_per_atom": 0.22, "unenhanced_sommerfeld_coefficient_mJ_per_K2_per_mol_of_atoms": 0.53, "density_g_per_cm3": 16.45, "volume_Å3_per_atom": 15.4, "magnetic_order": "none", "formation_energy_with_spin_orbit_eV_per_atom": -0.323, "band_gap_with_spin_orbit_eV": 0.0, "states_at_fermi_level_with_spin_orbit_per_eV_per_atom": 0.23, "dimensions_of_bonding": 3, "is_polar": false, "nearest_neighbours_Å": {"Pt–Zn": 2.59, "Au–Au": 2.75}, "neighbours": {"Pt": "6 Zn (2 at 2.59, 2 at 2.73 and 2 at 2.77 Å), 3 Au (1 at 2.83 and 2 at 2.90 Å) and 3 Pt (1 at 2.89 and 2 at 2.92 Å)", "Au1": "6 Au (4 at 2.75 and 2 at 2.92 Å), 4 Zn at 2.83 Å and 2 Pt at 2.83 Å [cuboctahedron]", "Au2": "6 Au (4 at 2.75 and 2 at 2.92 Å), 2 Zn at 2.77 Å and 4 Pt at 2.90 Å [cuboctahedron]", "Zn": "6 Pt (2 at 2.59, 2 at 2.73 and 2 at 2.77 Å), 3 Au (1 at 2.77 and 2 at 2.83 Å) and 3 Zn (2 at 2.92 and 1 at 2.98 Å) [cuboctahedron]"}, "lowest_mixture_of_other_formulas": [{"formula": "PtZn", "space_group": "P4/mmm", "share_of_atoms": 0.667, "formation_energy_eV_per_atom": -0.632, "structure_is_from": "the Materials Project"}, {"formula": "Au", "share_of_atoms": 0.333}], "energy_above_that_mixture_meV_per_atom": 83}, "notes_on_the_results": {"notes": ["No lower state came from starting with parallel spins."]}, "run_times": {"relaxation_and_ground_state": ["The learned potential PET-MAD, first guess at the structure, which DFT may not use (6 atoms): 10 s on 4 vCPUs (AMD EPYC).", "Our DFT code, r²SCAN single point, 5 runs (6 atoms): from 8 s (336 k-points, light settings) to 24 s (960 k-points) on 4 vCPUs (Intel Xeon), summing to 69 s.", "Our DFT code, r²SCAN relaxation (6 atoms, 384 k-points, 5 steps): 9 s on 16 vCPUs (Intel Xeon).", "Our DFT code, r²SCAN single point with band energies (6 atoms, 490 k-points, bands at 612 k-points): 11 s on 16 vCPUs (Intel Xeon).", "Our DFT code, r²SCAN single point with density of states (6 atoms, 252 k-points, 2,016-point k-mesh for the density of states): 12 s on 16 vCPUs (Intel Xeon).", "Our DFT code, r²SCAN+SOC single point with density of states (6 atoms, 252 k-points, 2,016-point k-mesh for the density of states): 36 s on 16 vCPUs (Intel Xeon).", "Together these used 23 vCPU-minutes."]}}